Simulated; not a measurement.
{"formula": "Ti5Rh4Ga", "space_group": "P4/mmm", "property": "Bader charges", "method": {"name": "r²SCAN, with Bader's analysis of the density", "program": "our DFT code", "known_error": "In our tests on over 100 crystals, our DFT code's and VASP's mean charges of an element differed by 0.01 e in the median, and by about 0.3 e at most, in perchlorates, where our DFT code's match a calculation with all the electrons."}, "notes": ["Sites are numbered by element in the order of the structure's list, and are given only where an element's atoms differ by 0.05 e or more.", "A Bader charge is not an oxidation state: in a salt it's usually smaller, and in an alloy it also counts how the atoms share the space.", "Our own script averages the atoms' charges, and gives any maximum of the density on a bond between two like atoms of a non-metal or metalloid to those atoms.", "Electrons between the atoms, as in an electride, count as an atom's unless the density has a maximum there."], "caution": "The crystal's structure or ground state is in some doubt; see the notes after the results.", "structure": {"cell": {"a": 3.198, "c": 14.589}, "sites": [["Ti", "1a", 0, 0, 0], ["Ti", "2g", 0, 0, 0.1986], ["Ti", "2g", 0, 0, 0.3963], ["Rh", "2h", 0.5, 0.5, 0.0998], ["Rh", "2h", 0.5, 0.5, 0.3002], ["Ga", "1d", 0.5, 0.5, 0.5]], "relaxed_in": "r²SCAN", "starting_structure": "a calculated one from the Alexandria database"}, "values": {"mean_charges_e": {"Ti": 1.36, "Rh": -1.47, "Ga": -0.92}, "charges_of_unlike_sites_e": {"Ti1": 1.43, "Ti2": 1.42, "Ti3": 1.26, "Rh1": -1.44, "Rh2": -1.5}, "mean_basin_volumes_Å3": {"Ti": 10.0, "Rh": 20.2, "Ga": 18.4}}, "ground_state": {"method": "r²SCAN", "program": "our DFT code", "energy_above_hull_meV_per_atom": 81, "magnetic_order": "ferromagnetic", "kind_of_order_is_decided_in_this_method": false}, "notes_on_the_results": {"notes": ["The remaining notes are on the crystal's structure and ground state.", "The magnetic order is undecided, since the lowest states are too close to rank with confidence. DFT often gives a metal weak moments that the real one lacks, so this one's may not be real."]}, "run_times": {"this_property": ["Our DFT code, r²SCAN single point with Bader charges (10 atoms, 576 k-points, spin-polarised): 1.8 min on 4 vCPUs (AMD EPYC)."]}}